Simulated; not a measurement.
{"formula": "GeSi7", "space_group": "P-43m", "property": "point defect", "of": {"defect": "In on Ge's site"}, "method": {"name": "DD-RSH-CAM supercell at one k-point, with the atoms held where r²SCAN left them after a search in PBEsol, and corrected for its size", "program": "VASP 6.6.1, with our DFT code for the band gap and the permittivities, and pydefect 0.10.1 for the correction", "known_error": "Four deep acceptors' levels were 0.4 to 1.2 eV deeper than measured."}, "notes": ["Only the nearest neighbours are listed, so longer bonds may be left out.", "A shallow level's depth isn't the hybrid's own, since the model takes its mass and permittivity from the study in r²SCAN."], "values": {"host_band_gap_eV": 0.93, "stable_charges": [0, -1], "transition_levels": [{"charges": "0/-1", "above_valence_band_eV": 0.05, "below_conduction_band_eV": 0.89, "kind": "shallow acceptor"}]}, "structure": {"cell": {"a": 5.469}, "sites": [["Ge", "1a", 0, 0, 0], ["Si", "3c", 0, 0.5, 0.5], ["Si", "4e", 0.2525, 0.2525, 0.2525]], "relaxed_in": "r²SCAN", "starting_structure": "a calculated one from the Materials Project"}, "ground_state": {"method": "r²SCAN", "program": "our DFT code", "energy_above_hull_meV_per_atom": 4, "magnetic_order": "none"}, "notes_on_the_results": {"notes": ["Charges from +3 to −1 were calculated, in a supercell of 48 atoms whose images lie 9.5 Å apart. There, at one mean-value k-point, away from Γ, VASP relaxed 14 defect structures with PBEsol, and then, with r²SCAN, the best at each charge that the defect held. A relaxation stops, often at its first step in the second functional, once it is predicted to gain under 4 meV more in the first or 8 meV in the second, and that gain is counted. One that runs out of steps may have up to 50 meV left. The size correction (after Kumagai and Oba) uses a static permittivity of 12.0.", "VASP then ran DD-RSH-CAM on two of the defect's structures and on the perfect cell, with the atoms held. Those are the states that were stable in r²SCAN or might become so, and the hybrid hasn't tested any other charge. The valence-band top is the perfect cell's highest level, moved by r²SCAN's step from its k-point to the true top, and the gap of 0.9 eV is DD-RSH-CAM's by our DFT code. DD-RSH-CAM's share of exact exchange falls from 100% at short range to 8% at long range, which is the inverse of the crystal's electronic permittivity, and is half way between at 0.4 Å.", "As the Fermi level rises through the gap, the defect's charge goes from 0 to −1. (0/−1) is shallow: no deeper state of its hole was found, and a hydrogen-like model with a calculated band mass of 0.5 free-electron masses binds it by roughly 0.047 eV. No positive state was found to be stable in the gap.", "Counting from the valence-band top, the study from r²SCAN's energies, in HSE06's gap of 1.0 eV, has (0/−1) shallow, about 0.047 eV from the valence-band top by a hydrogen-like model.", "At a charge of −1, it has 4 Si at 2.51 Å, where Ge had 4 Si at 2.39 Å.", "The remaining notes are on the crystal's structure and ground state.", "At its size, the gap in r²SCAN is typically 20 to 40% too narrow, by our tests, and can be under half the real one."]}, "run_times": {"this_property": ["Our DFT code, r²SCAN DFPT permittivity and Born charges with their ground state (8 atoms, 256 k-points, further k-points of its own for the field's response): 35 s on 16 vCPUs (Intel Xeon).", "Our DFT code, RPA@r²SCAN dielectric matrix at one q-point with its ground state (8 atoms, 4 k-points, 682 empty bands, 150 eV screening cutoff): 8 s on 16 vCPUs (AMD EPYC).", "Our DFT code, DD-RSH-CAM single point (8 atoms, 5×5×5 k-mesh): 15 s on 16 vCPUs (AMD EPYC).", "Our DFT code, DD-RSH-CAM's screened stand-in single point with band energies (8 atoms, 5×5×5 k-mesh, bands at 1 k-point): 24 s on 16 vCPUs (AMD EPYC).", "Our DFT code, r²SCAN single point (8 atoms, 54 k-points): 7 s on 4 vCPUs (Intel Xeon Platinum 8259CL).", "Our DFT code, HSE06 single point with band energies (8 atoms, 5×5×5 k-mesh, bands at 1 k-point): 12 s on 16 vCPUs (AMD EPYC).", "Our DFT code, r²SCAN single point with band energies (8 atoms, 108 k-points, bands at 4 k-points): 5 s on 4 vCPUs (AMD EPYC).", "Our DFT code, r²SCAN DFPT Γ-point phonons, permittivity and Born charges with their ground state (8 atoms, 256 k-points, further k-points of its own for the field's response): 77 s on 4 vCPUs (Intel Xeon 6975P-C).", "pydefect, finite-size charge corrections, 17 runs: 2 to 3 s each on 4 vCPUs (AMD EPYC), summing to 40 s.", "Its runs, timed or not, include those on the perfect crystal, and the semilocal search for the defect's structures."]}}